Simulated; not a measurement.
{"formula": "Ba4Al3Si", "space_group": "Pmm2", "property": "magnetic moments under pressure", "method": {"name": "r²SCAN, from cells of slightly less and more volume with the shape and atoms relaxed, at 0 K", "program": "dft", "known_error": "In our tests of r²SCAN on three strongly magnetic metals, the net moment's fall with pressure was within 12% of the measured one in two of them, but three times too small in YFe₂, and in 29 crystals whose d ln m/d ln V was 1 or more, another meta-GGA found no magnetic order in half, and typically differed by a factor of two in the rest."}, "caution": "The crystal's structure or ground state is in some doubt; see the notes after the results.", "values": {"log_moment_slope_with_log_volume": 0.21, "hydrostatic_bulk_modulus_GPa": 24.4}, "structure": {"cell": {"a": 4.501, "b": 5.03, "c": 12.959}, "sites": [["Ba", "1a", 0, 0, 0], ["Ba", "1b", 0, 0.5, 0.4927], ["Ba", "1c", 0.5, 0, 0.2679], ["Ba", "1d", 0.5, 0.5, 0.791], ["Al", "1a", 0, 0, 0.6974], ["Al", "1b", 0, 0.5, 0.1871], ["Al", "1c", 0.5, 0, 0.5855], ["Si", "1d", 0.5, 0.5, 0.0762]], "relaxed_in": "r²SCAN", "starting_structure": "a calculated one from the Alexandria database"}, "ground_state": {"method": "r²SCAN", "program": "dft", "energy_above_hull_meV_per_atom": 68, "magnetic_order": "antiferromagnetic"}, "notes_on_the_results": {"notes": ["With 2% less and more volume (steps of 0.02 in ln V), and the shape and atoms relaxed, in the same magnetic order, the pressure changes by +0.51 and −0.46 GPa, which is a bulk modulus of 24.4 GPa. Each 1% of volume changes a by 0.24%, b by 0.23% and c by 0.53%.", "The integral of the spin density's size, which is 0.24 μB per atom, changes by −0.49% when squeezed and by +0.33% when stretched, so d ln m/d ln V is 0.21.", "The remaining notes are on the crystal's structure and ground state.", "Only some starts reach its moments, and DFT often gives such a metal moments that the real one lacks, so this one's may not be real."]}, "run_times": {"this_property": ["r²SCAN relaxation in a fixed cell, 9 runs (16 atoms, 144 k-points, spin-polarised): from 52 s (2 steps) to 4.8 min (4 steps) on 16 vCPUs, summing to 23 min."]}}